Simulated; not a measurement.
{"formula": "C12H12BIN8Pb", "space_group": "P-1", "property": "surface energy and band edges", "of": {"face": "(0 1 0)", "termination": "I, with N at 0.26 Å beneath it as cut"}, "method": {"name": "r²SCAN+rVV10 on a slab, with HSE06 for the band edges that are marked so", "program": "dft", "known_error": "In our tests on ten faces, ionisation energies were on average 0.4 eV off in HSE06 and 0.8 in r²SCAN, and up to 1.1 and 1.7 too low (MgO), and seven faces' affinities 0.3 and 0.4 eV off on average, and up to 0.9 and 1.2; the surface energy is untested."}, "notes": ["Layers, chains or molecules can stay where the learned potential left them, with forces under the limit, so the outer atoms' moves are unsure.", "The cut parts a slightly buckled plane of atoms, and a face that ends in the whole plane can have very different values.", "The cut breaks 2.3 Pb–N (2.53 Å) bonds per nm², for the two new faces together.", "The slab is bare and stoichiometric. A learned potential (PET-OMat) chose its cut and starting positions, from which r²SCAN+rVV10 relaxed it, with its middle held. A reconstruction may have been missed.", "The remaining notes are on the crystal's structure and ground state.", "Without spin–orbit coupling, the gap in r²SCAN+rVV10 of a halide of Tl or Pb is typically about 10% too narrow.", "With spin–orbit coupling a gap in r²SCAN+rVV10 is usually too narrow, so it needn't be nearer the real one than the gap without."], "caution": "Some of these results are doubtful; see the notes after them.", "structure": {"cell": {"a": 8.449, "b": 10.052, "c": 10.88, "alpha": 101.67, "beta": 105.27, "gamma": 103.9}, "sites": [["Pb", "2i", 0.0492, 0.1689, 0.1417], ["B", "2i", 0.2737, 0.3553, 0.7285], ["C", "2i", 0.0309, 0.7536, 0.4529], ["C", "2i", 0.0918, 0.7974, 0.5883], ["C", "2i", 0.1485, 0.1101, 0.7649], ["C", "2i", 0.1651, 0.5742, 0.7655], ["C", "2i", 0.157, 0.6046, 0.9649], ["C", "2i", 0.1868, 0.2848, 0.4718], ["C", "2i", 0.2063, 0.4854, 0.9345], ["C", "2i", 0.286, 0.5456, 0.2937], ["C", "2i", 0.3461, 0.1167, 0.9403], ["C", "2i", 0.4027, 0.2384, 0.9062], ["C", "2i", 0.434, 0.6471, 0.3058], ["C", "2i", 0.4558, 0.4336, 0.2396], ["N", "2i", 0.0465, 0.228, 0.3657], ["N", "2i", 0.1321, 0.6598, 0.8585], ["N", "2i", 0.1471, 0.2983, 0.5849], ["N", "2i", 0.1859, 0.0369, 0.8508], ["N", "2i", 0.212, 0.467, 0.8069], ["N", "2i", 0.2761, 0.2336, 0.7936], ["N", "2i", 0.3007, 0.412, 0.2519], ["N", "2i", 0.4575, 0.4252, 0.7293], ["H", "2i", 0.0303, 0.076, 0.6822], ["H", "2i", 0.0982, 0.7588, 0.3816], ["H", "2i", 0.1551, 0.5857, 0.6674], ["H", "2i", 0.1407, 0.6548, 0.0562], ["H", "2i", 0.2232, 0.8459, 0.6543], ["H", "2i", 0.1706, 0.5593, 0.3116], ["H", "2i", 0.2384, 0.4141, 0.9918], ["H", "2i", 0.3167, 0.3154, 0.4689], ["H", "2i", 0.4082, 0.081, 1.0218], ["H", "2i", 0.4697, 0.7623, 0.3338], ["H", "2i", 0.4923, 0.6505, 0.7915], ["H", "2i", 0.5221, 0.3249, 0.9487], ["I", "2i", 0.3179, 0.0094, 0.2563]], "relaxed_in": "r²SCAN+rVV10", "starting_structure": "a measured one from the Crystallography Open Database", "slab": {"atoms": 210, "thickness_A": 28.1, "surface_cell": {"a": 8.45, "b": 10.88, "gamma": 74.7}}}, "values": {"surface_energy_J_per_m2": 0.2, "ionisation_energy_eV": 6.07, "electron_affinity_eV": 2.21, "ionisation_energy_hse06_eV": 6.4, "electron_affinity_hse06_eV": 1.88, "gap_at_face_eV": 3.86, "tensile_surface_stress_averaged_over_directions_N_per_m": -0.2, "outer_atoms_move_out_from_slab_middle_A": {"I": -0.63}}, "ground_state": {"method": "r²SCAN+rVV10", "program": "dft", "energy_above_hull_meV_per_atom": 168, "magnetic_order": "none"}, "notes_on_the_results": {"notes": ["Relaxing moves H atoms by up to 1.9 Å, so the values are of a face that has rearranged, and may no longer end as it was cut.", "The values leave out spin–orbit coupling, which takes the crystal's gap from 3.86 to 3.39 eV, and can move both band edges.", "The remaining notes are on the crystal's structure and ground state.", "The ground state's band edges weren't searched for again with spin–orbit coupling, so its gap with that may be too wide."]}, "run_times": {"this_property": ["The learned potential PET-OMat, first guess at the structure, which DFT may not use (70 atoms): 44 s on 4 vCPUs (AMD EPYC).", "The learned potential PET-OMat, screening and relaxations of candidate slabs, 8 runs: from 11 s (at most 128 atoms) to 39 min (at most 200 atoms, 12 faces) on 16 vCPUs (AMD EPYC), summing to 65 min.", "r²SCAN+rVV10 relaxation in a fixed cell, 6 runs (cell with vacuum): from 84 s (140 atoms, 4 k-points, 9 steps) to 8.3 min (210 atoms, 4 k-points, 8 steps) on 16 vCPUs (Intel Xeon), summing to 21 min.", "r²SCAN+rVV10 single point, 12 runs: from 15 s (70 atoms, 24 k-points) to 3.3 min (210 atoms, 6 k-points, cell with vacuum) on 16 vCPUs, summing to 13 min.", "r²SCAN+rVV10 single point with band energies, 5 runs: from 9 s (70 atoms, 8 k-points, bands at 1 k-point) to 4.5 min (210 atoms, 6 k-points, bands at 17 k-points, cell with vacuum) on 16 vCPUs, summing to 11 min.", "HSE06 single point with band energies (70 atoms, 8 k-points, bands at 2 k-points): 80 s on 32 vCPUs (Intel Xeon).", "HSE06 single point, 3 runs (140 atoms, cell with vacuum): from 70 s to 3.8 min (both of those: 2 k-points) on 16 vCPUs, summing to 7.6 min.", "Together these used 32 vCPU-hours.", "These runs were for 3 cuts of its faces together."]}}